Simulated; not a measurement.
{"formula": "BiNbO4", "space_group": "P-1", "property": "point defect", "of": {"defect": "N on O's site", "site": ["O", "2i", 0.4209, 0.448, 0.2286]}, "method": {"name": "r²SCAN supercell at one k-point, searched from several starting structures in PBEsol, relaxed in VASP, given its energies by single points in our DFT code, corrected for its size, and set against HSE06's band edges", "program": "VASP 6.6.1 for the supercells' structures, with our DFT code for their energies, our DFT code for the band edges and the permittivity, and pydefect 0.10.1 for the correction", "known_error": "Twenty-four acceptors' levels were 0.26 eV from measured ones on average, and mostly too deep; formation energies were 0.5 eV off for Schottky and Frenkel pairs, nearly all in halides, and a like calculation of neutral oxygen vacancies was 0.8 eV off. All those tests but the oxygen vacancies' had VASP's energies for the supercells, and not our DFT code's. The cells weren't relaxed again in our DFT code, which would usually change the energies only slightly. A capture's relaxation and emission peak are more sensitive to that."}, "notes": ["N₂ and O₂ are taken as no richer than at 1000 K and 1 bar, and all else is at 0 K.", "Its structure at a charge of +1 isn't described here, and may differ by bonds that are broken or made. Only the nearest neighbours are listed, so longer bonds may be left out. In such a compound of Bi and Nb, HSE06's gap may be too wide as well as too narrow, and the levels' depths err with it. The edges' error also passes into the formation energies of charged states, and of those with a shallow or localised carrier.", "The remaining notes are on the crystal's structure and ground state.", "A real form can lie above another if it is made at high pressure or temperature. DFT can also misrank two forms, as r²SCAN puts rutile above anatase, and hcp Co above bcc.", "With spin–orbit coupling a gap in r²SCAN is usually too narrow, so it needn't be nearer the real one than the gap without."], "caution": "Some of these results are doubtful; see the notes after them.", "structure": {"cell": {"a": 5.543, "b": 7.651, "c": 7.973, "alpha": 77.79, "beta": 89.74, "gamma": 92.86}, "sites": [["Bi", "2i", 0.2169, 0.1667, 0.1264], ["Bi", "2i", 0.2651, 0.1219, 0.6282], ["Nb", "2i", 0.255, 0.6747, 0.1779], ["Nb", "2i", 0.2768, 0.6554, 0.6783], ["O", "2i", 0.0386, 0.8442, 0.6472], ["O", "2i", 0.0626, 0.4534, 0.7177], ["O", "2i", 0.0586, 0.894, 0.1765], ["O", "2i", 0.2011, 0.6704, 0.9515], ["O", "2i", 0.3434, 0.6808, 0.4472], ["O", "2i", 0.4209, 0.448, 0.2286], ["O", "2i", 0.4599, 0.1701, 0.8612], ["O", "2i", 0.4943, 0.104, 0.3219]], "relaxed_in": "r²SCAN", "starting_structure": "a measured one from the Crystallography Open Database"}, "values": {"host_band_gap_eV": 3.84, "stable_charges": null, "transition_levels": [{"charges": "+3/+2", "above_valence_band_eV": null, "below_conduction_band_eV": null}, {"charges": "+2/+1", "above_valence_band_eV": null, "below_conduction_band_eV": null}, {"charges": "+1/-1", "above_valence_band_eV": null, "below_conduction_band_eV": null}], "formation_energy_with_fermi_level_at_valence_band_top_eV": {"+3": null, "+2": null, "+1": null, "0": 3.62, "-1": 4.61}, "formation_energy_with_fermi_level_in_mid_gap_eV": 2.69, "growth_for_these_energies": {"favours_the_defect": "most", "chemical_potentials_from_elements_at_0_K_eV": {"N": -1.03, "O": -2.44}, "in_equilibrium_with": ["elemental Bi", "N₂ gas at 1000 K and 1 bar", "solid Nb₂O₅ from the Materials Project"]}, "unpaired_electrons": {"+3": null, "+2": null, "+1": 0, "-1": 0}, "capture_of_a_carrier": {"charge_before": 0, "captures": "electron", "zero_phonon_line_eV": 2.85, "relaxation_energy_eV": 0.85, "mean_phonon_energy_meV": 56, "huang_rhys_factor": 15.3, "classical_barrier_to_nonradiative_capture_eV": 1.17, "emission_peak_if_radiative_eV": 2.0, "emission_width_at_300_K_eV": 0.58}}, "ground_state": {"method": "r²SCAN", "program": "our DFT code", "energy_above_hull_meV_per_atom": 8, "magnetic_order": "none"}, "notes_on_the_results": {"notes": ["Charges from +3 to −1 were calculated, in a supercell of 72 atoms whose images lie 9.7 Å apart. There, at one mean-value k-point, away from Γ, VASP relaxed 20 defect structures with PBEsol, and then, with r²SCAN, the best at each charge that the defect held. A relaxation stops, often at its first step in the second functional, once it is predicted to gain under 4 meV more in the first or 8 meV in the second, and that gain is counted. One that runs out of steps may have up to 50 meV left. The size correction (after Kumagai and Oba) uses a static permittivity of 23 to 68 by axis. Of three sites it is on the one that is lowest at a charge of −1, by 0.03 and 0.04 eV in PBEsol. Its other charges were started only there, and on another site its levels may differ. Of the eight sites that O has, only three were calculated.", "Aligned by the mean electrostatic potential, HSE06's valence-band top lies 0.48 eV below r²SCAN's, and its conduction-band bottom 0.33 eV above r²SCAN's, whose gap is 3.03 eV with the supercell's settings. These values leave out spin–orbit coupling, which narrows the ground state's gap by 0.11 eV. Unless it is said below, a deep level stays put while those edges move, so its depth changes by that edge's shift.", "The formation energies and levels are from single points in our DFT code with r²SCAN, at the same k-point, on the structures that VASP relaxed: the perfect cell's and the defect's at charges of +3, +2, +1, 0 and −1, and also as the trapped hole distorts it. The elements' energies are our DFT code's too, as the chemical potentials are. The structures, the spins, the orbitals that decide which states count and the relaxation that follows a capture are VASP's. So are r²SCAN's own gap and band edges above, and the energy by which the perfect crystal traps a carrier, which therefore compares only roughly with the energies here.", "At a charge of −1, it has 2 Nb at 1.94 to 1.98 Å, where O had 2 Nb at 1.97 Å. At a charge of +2, with one unpaired electron and 78% of the atoms' spin on one N and one O, it has 1 O at 1.35 Å and 1 Nb at 2.09 Å, where O had 2 Nb at 1.97 Å (of which 1 Nb is now 2.17 Å away), and lies 0.3 Å off the site, and one O atom has moved 1.1 Å towards the defect's site. At a charge of +3, it has 1 O at 1.26 Å and 1 Nb at 2.10 Å, where O had 2 Nb at 1.97 Å (of which 1 Nb is now 2.21 Å away), and lies 0.3 Å off the site, and one O atom has moved 1.4 Å towards the defect's site.", "At a charge of 0 the defect can capture an electron from the conduction-band bottom, which frees 2.85 eV. The atoms then move, by 2.7 amu^½ Å in mass-weighted distance, and give 0.85 eV to phonons, so the emission peaks at 2.00 eV. Of that relaxation, 0.28 eV is the correction for the cell's size, mostly for the ions' polarisation beyond it. The motion and its forces are only those within the cell. By the forces that set off that motion, the phonons' mean energy is 56 meV, and so the Huang–Rhys factor is 15. That makes the band 0.51 eV wide at half its height in the cold, and 0.58 eV at 300 K. The two states' parabolas cross 1.2 eV up, which is the classical barrier to capture without light. Any error in HSE06's gap passes into these energies. This capture is at the level (0/−1), 0.99 eV above the valence-band top and 2.85 eV below the conduction-band bottom. That isn't among the levels above, since the state at a charge of 0 misses being stable by 0.20 eV where it comes nearest. In that state, with one unpaired electron and 57% of the atoms' spin on one N, it has 2 Nb at 2.06 Å and 1 Bi at 2.44 Å, where O had 2 Nb at 1.97 Å. Stiff modes rule the phonons' mean energy, so the Huang–Rhys factor is a lower bound. The electron is taken from its band's edge, though by this method it first traps itself in this crystal, by perhaps 0.24 eV, which would lower the zero-phonon line by as much. In our tests in GaN, this method's emission peaks were 0.15 to 0.9 eV too low.", "The closed shell at a charge of +1 came out unstable beside a stable open one, from whose structure it wasn't started. So a lower form or spin of it may have been missed, and its energy and levels aren't settled.", "These numbers aren't settled, and are only for information. With the Fermi level at the valence-band top, the formation energy came out at 2.56 eV at a charge of +1.", "With two or more holes, this defect may have a lower structure than the search found, since the atoms around it can then bond or move in more ways than were tried. So the values that this is likeliest to change aren't given, and the others are for the structures that were found.", "The remaining notes are on the crystal's structure and ground state.", "The crystal lies 8 meV per atom above another structure of this formula, a measured one (COD 1532718) in space group Pnna.", "Without spin–orbit coupling, a wide gap in r²SCAN of an oxide of Bi is typically within about 10% of the measured edge of absorption."]}, "run_times": {"this_property": ["Our DFT code, r²SCAN single point, 8 runs: from 16 s (24 atoms, 30 k-points) to 1.9 min (72 atoms, 1 k-point, spin-polarised, charged cell) on 4 vCPUs, summing to 8.5 min.", "Our DFT code, HSE06 single point with band energies (24 atoms, 18 k-points, bands at 1 k-point): 85 s on 16 vCPUs (AMD EPYC).", "Our DFT code, r²SCAN single point with band energies (24 atoms, 64 k-points, bands at 4 k-points): 11 s on 16 vCPUs (AMD EPYC).", "Our DFT code, r²SCAN single point with band energies (24 atoms, 64 k-points, bands at 13 k-points): 70 s on 4 vCPUs (Intel Xeon).", "Our DFT code, r²SCAN DFPT Γ-point phonons, permittivity and Born charges with their ground state (24 atoms, 30 k-points, further k-points of its own for the field's response): 92 s on 16 vCPUs (AMD EPYC).", "pydefect, finite-size charge corrections, 33 runs: 2 to 4 s each on 4 vCPUs, summing to 87 s.", "Its runs, timed or not, include those on the perfect crystal, and any on an element, but not those behind its hull of competing phases."]}}